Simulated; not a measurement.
{"formula": "CsBr2F", "space_group": "P4/mmm", "property": "relaxed structure and formation energy", "method": {"name": "r²SCAN+rVV10", "program": "dft", "known_error": "On compounds with a large volume per atom in our tests, it missed measured formation enthalpies by 0.06 eV per atom and volumes by 1.7% on average. Its competing phases and elements may have used one too. Put on one zero, their energies agreed within 0.13 meV per atom in nine of ten, but about one magnetic run in fifty ended in another state."}, "notes": ["A learned potential took the relaxation's first steps, and DFT finished it. No distortion of lower symmetry was looked for, except any that an order of spins or orbitals brings, so the crystal may be unstable against one.", "The hull is built from a list of measured and predicted phases of these elements, in the same method. Most of those were relaxed by a learned potential and then loosely by DFT, which in a few left the potential's cell as it was.", "The formation energy is relative to bcc Cs, solid Br₂ and F₂ molecules.", "Our list of phases has no other structure of this formula, so none was compared.", "The gap of a halide in r²SCAN+rVV10 is typically 25 to 35% too narrow, by our tests."], "values": {"formation_energy_eV_per_atom": -1.513, "energy_above_hull_meV_per_atom": 11, "cohesive_energy_eV_per_atom": 2.67, "band_gap_eV": 2.1, "gap_is_direct": false, "least_direct_gap_eV": 2.18, "density_g_per_cm3": 4.02, "volume_Å3_per_atom": 32.16, "magnetic_order": "none", "dimensions_of_bonding": 3, "is_polar": false, "nearest_neighbours_Å": {"Br–Br": 2.37, "Br–F": 2.46, "Cs–F": 2.97}, "neighbours": {"Cs": "4 F at 2.97 Å and 8 Br at 3.86 Å", "Br": "1 Br at 2.37 Å, 1 F at 2.46 Å (Br–Br–F 180°) and 4 Cs at 3.86 Å", "F": "2 Br at 2.46 Å (180° apart) and 4 Cs at 2.97 Å"}, "lowest_mixture_of_other_formulas": [{"formula": "CsBr3", "space_group": "Pnma", "share_of_atoms": 0.5, "formation_energy_eV_per_atom": -1.102, "structure_is_from": "the Materials Project"}, {"formula": "CsBrF2", "space_group": "R-3m", "share_of_atoms": 0.5, "formation_energy_eV_per_atom": -1.947, "structure_is_from": "our own calculations"}], "energy_above_that_mixture_meV_per_atom": 11}, "structure": {"cell": {"a": 4.199, "c": 7.296}, "sites": [["Cs", "1a", 0, 0, 0], ["Br", "2h", 0.5, 0.5, 0.3378], ["F", "1c", 0.5, 0.5, 0]], "relaxed_in": "r²SCAN+rVV10", "before_relaxation": {"source": "a calculated one from the Materials Project", "space_group": "P4/mmm", "cell": {"a": 4.278, "c": 7.299}, "sites": [["Cs", "1a", 0, 0, 0], ["Br", "2h", 0.5, 0.5, 0.3371], ["F", "1c", 0.5, 0.5, 0]]}}, "notes_on_the_results": {"notes": ["The relaxed crystal is itself among the listed phases, one from the Materials Project, and the Materials Project or the COD lists a sample in its space group.", "No moments survive from a start with parallel spins.", "The band gap is indirect, from R to Z. The least direct gap lies at Z."]}, "run_times": {"relaxation_and_ground_state": ["r²SCAN+rVV10 single point, 2 runs (4 atoms): 5 s (64 k-points, spin-polarised) and 6 s (294 k-points) on 4 vCPUs (AMD EPYC).", "r²SCAN+rVV10 relaxation (4 atoms, 64 k-points, 4 steps): 6 s on 4 vCPUs (AMD EPYC).", "r²SCAN+rVV10 single point with band energies, 3 runs (4 atoms, 64 k-points): from 4 s (bands at 65 k-points) to 5 s (bands at 22 k-points) on 4 vCPUs (AMD EPYC), summing to 14 s.", "Together these used 2.1 vCPU-minutes."]}}